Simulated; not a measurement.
{"formula": "GaSb", "space_group": "F-43m", "property": "the gap in a hybrid made for molecules, with unscreened exchange at long range", "method": {"name": "a long-range corrected hybrid, starting from the crystal as relaxed in r²SCAN+rVV10", "program": "dft", "settings": {"hybrid": "LC-wPBE"}, "run_in": "LC-ωPBE", "as_run": ["The DFT code calculated the crystal as relaxed in r²SCAN+rVV10, with no atom moved, in LC-ωPBE, which has no exact exchange at short range and 100% at long range, on PBE."], "in_general": "CAM-B3LYP (Yanai et al., 2004) and LC-ωPBE (Vydrov and Scuseria, 2006) lack a crystal's screening. Spin–orbit coupling and zero-point motion are left out. Allowing for those, in our tests CAM-B3LYP's gaps were 1 to 3 eV too wide in semiconductors and main-group oxides, and LC-ωPBE's 4 to 5, reaching 5 and 7 with partly filled d shells. CAM-B3LYP was within about 1 eV in alkali halides and alkaline-earth fluorides. The DFT code gives the levels and the moments. Our own scripts find the band edges, taking levels between the k-mesh's points from a like hybrid of shorter range."}, "notes": ["The DFT code calculated the crystal as relaxed in r²SCAN+rVV10, with no atom moved, in LC-ωPBE, which has no exact exchange at short range and 100% at long range, on PBE."], "values": {"band_gap_by_LC-ωPBE_in_eV": 4.96}, "structure": {"cell": {"a": 6.104}, "sites": [["Ga", "4a", 0, 0, 0], ["Sb", "4c", 0.25, 0.25, 0.25]], "relaxed_in": "r²SCAN+rVV10", "starting_structure": "a calculated one from the Materials Project"}, "notes_on_the_results": {"notes": ["Band gap (LC-ωPBE): 4.96 eV, indirect, from Γ to L. The least direct gap is 4.98 eV, at Γ. r²SCAN+rVV10's own gap is 0.51 eV, and direct."]}, "run_times": {"this_calculation": ["LC-ωPBE single point (2 atoms, 7×7×7 k-mesh): 9 s on 16 vCPUs (Intel Xeon).", "The DFT code, double-range-separated hybrid single point with band energies (2 atoms, 7×7×7 k-mesh, bands at 3 k-points): 43 s on 16 vCPUs (Intel Xeon).", "Together these used 14 vCPU-minutes."]}}